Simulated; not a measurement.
{"formula": "Ba2Cu(AsO4)2", "space_group": "P-1", "property": "relaxed structure and formation energy", "method": {"name": "r²SCAN+U (U = 3 eV on Cu)", "program": "dft", "known_error": "On oxides, oxysalts and halides of mono- and divalent Cu in our tests, each left out of the fit of its elements' energies, it missed measured formation enthalpies by 0.02 eV per atom on average. Its competing phases and elements may have used any of our builds. Put on one zero, their energies agreed within 0.13 meV per atom in nine of ten, but about one magnetic run in fifty ended in another state."}, "notes": ["The hull is built from a list of measured and predicted phases of these elements, in the same method. Most of those were relaxed by a learned potential and then loosely by DFT, which in a few left the potential's cell as it was.", "The energies of the metals with a U, and of O₂, F₂ and Cl₂, each have a shift that is fitted to measured formation enthalpies.", "A label such as O1 counts that element's sites, in the structure's order.", "The formation energy is relative to bcc Ba, Cu's fitted energy, black As (not its usual form) and O₂'s fitted energy.", "Our list of phases has no other structure of this formula, so none was compared.", "Its gap is called direct or indirect in the zone of the magnetic cell, which is twice as large as the crystal's primitive cell and folds its bands.", "In our tests on ten oxides and oxychlorides of divalent Cu, the gap in r²SCAN with a U missed measured ones by 0.4 eV on average, and was from 1.0 too narrow to 0.4 too wide.", "r²SCAN+U can choose the wrong magnetic order, or give one to a crystal that really has none."], "caution": "Some of these results are doubtful; see the notes after them.", "structure": {"cell": {"a": 4.968, "b": 5.537, "c": 7.527, "alpha": 77.66, "beta": 81.15, "gamma": 82.77}, "sites": [["Ba", "2i", 0.2036, 0.4874, 0.6986], ["Cu", "1a", 0, 0, 0], ["As", "2i", 0.3715, 0.0806, 0.2475], ["O", "2i", 0.2124, 0.2344, 0.0611], ["O", "2i", 0.2912, 0.2641, 0.4024], ["O", "2i", 0.2818, 0.9193, 0.8068], ["O", "2i", 0.2812, 0.7895, 0.3085]], "relaxed_in": "r²SCAN+U (U = 3 eV on Cu)", "before_relaxation": {"source": "a calculated one from the Open Quantum Materials Database", "space_group": "P-1", "cell": {"a": 5.237, "b": 5.655, "c": 7.265, "alpha": 71.8, "beta": 81.03, "gamma": 78.48}, "sites": [["Ba", "2i", 0.2097, 0.5389, 0.6914], ["Cu", "1a", 0, 0, 0], ["As", "2i", 0.376, 0.0755, 0.2428], ["O", "2i", 0.1724, 0.2379, 0.0577], ["O", "2i", 0.2827, 0.2305, 0.4165], ["O", "2i", 0.3071, 0.8775, 0.8471], ["O", "2i", 0.3248, 0.7707, 0.31]]}}, "values": {"formation_energy_eV_per_atom": -2.111, "energy_above_hull_meV_per_atom": 31, "band_gap_eV": 2.48, "gap_is_direct": false, "least_direct_gap_eV": 2.51, "density_g_per_cm3": 5.14, "volume_Å3_per_atom": 15.3, "magnetic_order": "antiferromagnetic", "kind_of_order_is_decided_in_this_method": false, "net_moment_μB_per_formula_unit": 0.0, "dimensions_of_bonding": 3, "is_polar": false, "nearest_neighbours_Å": {"As–O": 1.68, "Cu–O": 1.94, "Ba–O": 2.73}, "neighbours": {"Ba": "10 O at 2.73 to 3.07 Å", "Cu": "4 O at 1.94 Å [CuO₄ square]", "As": "4 O (2 at 1.68, 1 at 1.71 and 1 at 1.73 Å) [AsO₄ tetrahedron, angles 104 to 118°]", "O1 and O3": "1 As at 1.71 to 1.73 Å, 1 Cu at 1.94 Å (As–O–Cu 107 to 138°) and 2 Ba at 2.77 to 3.07 Å", "O2 and O4": "1 As at 1.68 Å and 3 Ba at 2.73 to 3.05 Å"}, "shortest_distances_of_other_pairs_Å": {"Ba–Cu": 3.29, "Ba–Ba": 3.83}, "lowest_mixture_of_other_formulas": [{"formula": "Ba3(AsO4)2", "space_group": "R-3m", "share_of_atoms": 0.5, "formation_energy_eV_per_atom": -2.615, "structure_is_from": "the Materials Project"}, {"formula": "BaCu2(AsO4)2", "space_group": "P2_1/c", "share_of_atoms": 0.5, "formation_energy_eV_per_atom": -1.669, "structure_is_from": "the Materials Project"}], "energy_above_that_mixture_meV_per_atom": 31}, "notes_on_the_results": {"notes": ["DFT reaches this structure both by itself and after a learned potential has taken the relaxation's first steps. No distortion of lower symmetry was looked for, except any that an order of spins or orbitals brings, so the crystal may be unstable against one.", "The lowest orders that were compared lie within 1 meV per magnetic atom of each other, so in this method the crystal would order only below about 10 K, if at all, unless other pairs of spins couple more strongly.", "Through its 10 O, Ba shares faces with 2 Ba, edges with 3 Ba, 2 Cu and 3 As, and corners with 2 Ba and 4 As. Through its 4 O, Cu shares edges with 4 Ba, and corners with 4 As. Through its 4 O, As shares edges with 3 Ba, and corners with 4 Ba and 2 Cu.", "The magnetic order is undecided, since the lowest states are too close to rank with confidence.", "The gap depends on the order: in r²SCAN+U and on the same k-points, another state, with a net moment of 1.0 μB per formula unit, has a gap that is 0.14 eV narrower.", "Occupations of the d shells' natural orbitals, out of 1 for each spin, with U = 3 eV on Cu: Cu, majority 1.00 × 3, 0.99, 0.98 and minority 1.00 × 3, 0.98, 0.35.", "The electrons with a U may settle in several states, and this is the lowest that a search found in this cell."]}, "run_times": {"relaxation_and_ground_state": ["The learned potential PET-MAD, first guess at the structure, which DFT may not use (13 atoms): 17 s on 4 vCPUs (AMD EPYC).", "r²SCAN+U single point, 22 runs (spin-polarised): from 5 s (26 atoms, 18 k-points, light settings) to 33 s (26 atoms, 112 k-points) on 16 vCPUs, summing to 3.9 min.", "r²SCAN+U single point, 5 runs (13 atoms, light settings): from 7 s (32 k-points) to 11 s (36 k-points, spin-polarised) on 4 vCPUs (AMD EPYC), summing to 49 s.", "r²SCAN+U search for the lowest filling of the orbitals, 3 runs (spin-polarised, light settings): from 12 s (26 atoms, 12 k-points) to 16 s (13 atoms, 18 k-points) on 4 vCPUs, summing to 41 s.", "r²SCAN+U relaxation, 5 runs (spin-polarised): from 12 s (13 atoms, 36 k-points, 2 steps) to 26 s (26 atoms, 24 k-points, 8 steps) on 16 vCPUs (AMD EPYC), summing to 90 s.", "r²SCAN+U single point with band energies, 2 runs (26 atoms, 112 k-points, spin-polarised): 42 s (bands at 70 k-points) and 46 s (bands at 113 k-points) on 16 vCPUs (AMD EPYC).", "Together these used 1.9 vCPU-hours."]}}